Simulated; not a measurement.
{"series": "Exchange of Cl in SiClZ3 with NH3, in the gas", "what_changes": "the ligand Z, which stays", "about": "These values are gathered from the members' own records, and the series may have further members that aren't given here. A pair of members is compared in the methods that have both. The methods disagree on it if two put it in opposite orders, each by more than any stated margin, and it's otherwise too close to tell if one is within that margin. Signs are counted likewise. A percentage is null where the mean size is within the margin. Agreement between methods doesn't show that they're right.", "quantities": [{"quantity": "the reaction's enthalpy at 298 K, in kJ/mol", "methods_and_checks": ["Single points, in Gaussian bases, on PBE0-D3(BJ) structures, with shared vibrational and spin–orbit terms. CCSD(T) is in a triple-zeta basis, with MP2's correction to quadruple zeta. A member may never have been made. The check that follows covers only the members that are marked as within it. On 30 measured exchange enthalpies (nearly all the mean, per ligand, of replacing all of a centre's halides, methyls or hydrides with HF or water), ωB97M-V is off by a mean of 5 kJ/mol (11%), and passes the marks that were set beforehand."], "members": [{"member": "SiH3Cl (Z = H)", "note": "It's within the check.", "ωB97M-V": 43.7, "PBE0-D3(BJ)": 46.3, "r²SCAN-D4": 45.9, "ωB97M(2)": 42.9, "CCSD(T)": 42.3}, {"member": "SiMe3Cl (Z = Me)", "note": "It's within the check.", "ωB97M-V": 57.0, "PBE0-D3(BJ)": 60.1, "r²SCAN-D4": 59.3, "ωB97M(2)": 56.4, "CCSD(T)": 54.3}, {"member": "SiCl4 (Z = Cl)", "note": "It's within the check.", "ωB97M-V": 14.5, "PBE0-D3(BJ)": 17.2, "r²SCAN-D4": 16.8, "ωB97M(2)": 14.0, "CCSD(T)": 13.4}], "agreement": {"margin": 4.0, "all methods": {"on_each_member's_sign": {"agree": 3, "disagree": 0}, "on_each_pair's_order": {"agree": 3, "disagree": 0}}, "PBE0-D3(BJ) against ωB97M-V": {"on_each_member's_sign": {"agree": 3, "disagree": 0}, "on_each_pair's_order": {"agree": 3, "disagree": 0}, "mean_difference": 2.8, "mean_absolute_difference_as_percent_of_the_mean_size": 7.3, "mean_absolute_difference_in_changes_between_members_as_percent_of_their_mean_size": 1.2}, "r²SCAN-D4 against ωB97M-V": {"on_each_member's_sign": {"agree": 3, "disagree": 0}, "on_each_pair's_order": {"agree": 3, "disagree": 0}, "mean_difference": 2.27, "mean_absolute_difference_as_percent_of_the_mean_size": 5.9, "mean_absolute_difference_in_changes_between_members_as_percent_of_their_mean_size": 0.2}, "ωB97M(2) against ωB97M-V": {"on_each_member's_sign": {"agree": 3, "disagree": 0}, "on_each_pair's_order": {"agree": 3, "disagree": 0}, "mean_difference": -0.633, "mean_absolute_difference_as_percent_of_the_mean_size": 1.6, "mean_absolute_difference_in_changes_between_members_as_percent_of_their_mean_size": 0.7}, "CCSD(T) against ωB97M-V": {"on_each_member's_sign": {"agree": 3, "disagree": 0}, "on_each_pair's_order": {"agree": 3, "disagree": 0}, "mean_difference": -1.73, "mean_absolute_difference_as_percent_of_the_mean_size": 4.5, "mean_absolute_difference_in_changes_between_members_as_percent_of_their_mean_size": 3.8}}}, {"quantity": "the saddle point's enthalpy over the separate reactants at 298 K, in kJ/mol", "methods_and_checks": ["Single points, in Gaussian bases, on PBE0-D3(BJ) structures, with shared vibrational and spin–orbit terms. CCSD(T) is in a triple-zeta basis, with MP2's correction to quadruple zeta. A member may never have been made. The check that follows covers only the members that are marked as within it. A check on 9 measured activation energies (of β-hydride elimination from alkyls of B, Al and Ga, and of the decay of SiH4, Si2H6 and GeH4) missed its marks, as only 5 gave a saddle in PBE0. With ωB97M-V added for such saddles, 9 of the same cases give one, and ωB97M-V is off by a mean of 10 kJ/mol (6.3%), and most on Si2H6, whose saddle lies under its products. Its changes between like molecules are 83% off, and too few are clear for a verdict. Any complex of the two reactants isn't calculated here. Where a Lewis acid meets a base such as NH3 or H2O, the barrier from their complex can be higher by 100 kJ/mol or more."], "members": [{"member": "SiH3Cl (Z = H)", "ωB97M-V": 55.1, "PBE0-D3(BJ)": 47.3, "r²SCAN-D4": 49.2, "ωB97M(2)": 58.4, "CCSD(T)": 61.3}, {"member": "SiCl4 (Z = Cl)", "ωB97M-V": 71.8, "PBE0-D3(BJ)": 63.3, "r²SCAN-D4": 64.4, "ωB97M(2)": 75.6, "CCSD(T)": 78.4}], "agreement": {"margin": 4.0, "all methods": {"on_each_member's_sign": {"agree": 2, "disagree": 0}, "on_each_pair's_order": {"agree": 1, "disagree": 0}}, "PBE0-D3(BJ) against ωB97M-V": {"on_each_member's_sign": {"agree": 2, "disagree": 0}, "on_each_pair's_order": {"agree": 1, "disagree": 0}, "mean_difference": -8.15, "mean_absolute_difference_as_percent_of_the_mean_size": 12.8, "mean_absolute_difference_in_changes_between_members_as_percent_of_their_mean_size": 4.2}, "r²SCAN-D4 against ωB97M-V": {"on_each_member's_sign": {"agree": 2, "disagree": 0}, "on_each_pair's_order": {"agree": 1, "disagree": 0}, "mean_difference": -6.65, "mean_absolute_difference_as_percent_of_the_mean_size": 10.5, "mean_absolute_difference_in_changes_between_members_as_percent_of_their_mean_size": 9.0}, "ωB97M(2) against ωB97M-V": {"on_each_member's_sign": {"agree": 2, "disagree": 0}, "on_each_pair's_order": {"agree": 1, "disagree": 0}, "mean_difference": 3.55, "mean_absolute_difference_as_percent_of_the_mean_size": 5.6, "mean_absolute_difference_in_changes_between_members_as_percent_of_their_mean_size": 3.0}, "CCSD(T) against ωB97M-V": {"on_each_member's_sign": {"agree": 2, "disagree": 0}, "on_each_pair's_order": {"agree": 1, "disagree": 0}, "mean_difference": 6.4, "mean_absolute_difference_as_percent_of_the_mean_size": 10.1, "mean_absolute_difference_in_changes_between_members_as_percent_of_their_mean_size": 2.4}}}]}